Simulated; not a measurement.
{"material": "amorphous SiO₂/largely crystalline HfO₂ with an oxide layer of 75% Ba and 25% W", "family": "dipole layers between amorphous silica and largely crystalline hafnia", "design": {"dopant": "W", "codopant": "Ba", "share": 75}, "added_cations_1e14_per_cm2": {"Ba": 5.44, "W": 1.81}, "method": "Learned potentials made this structure. NEP89 quenched the two films, and PET-MAD relaxed them, and then, with every mass set to 25 u, melted the middle of the stack at 5000 K, held it at 3200 K for 4.5 ps, cooled it to 1400 K in 9 ps and then to 100 K, and relaxed it. r²SCAN at 500 eV (PAW, Γ point, dipole correction) then relaxed it for up to 12 steps, towards 0.12 eV/Å. Atoms tagged 0 stayed where the potentials put them, and those tagged 2 moved as one body. The undoped stacks' and crystalline oxides' values were calculated beforehand in the DFT code, with the same PAW files. A threshold shift is the vacuum step of a blank, which is the same stack with a layer of HfO₂, less this stack's.", "check_against_measurements": "This method missed its check: for six elements, differences between mean shifts were 0.32 V off, where 0.25 was allowed and predicting no change gives 0.44. That supports a large change's direction, and not its size. The other quantities are unchecked. No measured shift was compared for Ba. No measured shift was compared for W.", "limits": "There is no silicon channel, gate metal or fixed charge, and the layer was put at the interface by hand. The potentials have no explicit long-range electrostatics. PET-MAD's energies favour large dipoles more than r²SCAN's do, so it probably exaggerates differences between layers. The slab's free faces can set its gap. The melt's height is fixed by an assumed volume for each oxide, which the added thickness mostly repeats.", "note": "This is one small glass. Its step scatters from glass to glass by 0.6 to 1.2 V, depending on the layer, so only the mean of many is a prediction. A state's shares are as the DFT code divides it among the atoms, and another division would give other shares.", "zero_of_the_shifts": "The blank only adds HfO₂ to HfO₂, which should shift nothing, yet its vacuum step lies 0.26 ± 0.05 V from that of the stack with no layer, for an unknown cause. So the zero of these shifts is unsure by about that much, and those from the blank were mostly more negative than the measured ones.", "threshold_shift_of_all_cells_V": {"mean": -1.109, "standard_error": 0.077, "cells": 126, "mean_from_the_stack_with_no_layer": -0.844}, "r2SCAN": {"vacuum_step_hafnia_less_silica_eV": -1.169, "slab_gap_eV": 3.95, "highest_filled_state_shares": {"Si": 0.0, "O": 0.95, "Hf": 0.05, "Ba": 0.0, "W": 0.0}, "lowest_empty_state_shares": {"Si": 0.0, "O": 0.39, "Hf": 0.08, "Ba": 0.02, "W": 0.51}, "threshold_shift_V": -0.524, "largest_force_left_eV_per_angstrom": 0.102, "dopants": {"Ba": {"effective_coordination_number": 5.78, "oxygen_bond_angstrom": 2.741, "share_of_its_oxygens_on_Si": 0.52, "share_of_its_oxygens_on_Hf": 0.48}, "W": {"effective_coordination_number": 4.59, "oxygen_bond_angstrom": 1.846, "share_of_its_oxygens_on_Si": 0.2, "share_of_its_oxygens_on_Hf": 0.3}}, "Si_O_Si_bridges": 42, "oxygens_on_one_Si": 12, "O_O_bonds": 0}, "structure_from_the_learned_potentials": {"cell_angstrom": [10.5, 10.5, 30.0], "elements": "Si O O O O O Si O O O O O Si Si O Si O O O Si O O O Si O Si Si Si O O Si Si O Si Si Si O O O Si Si O Si O O Si O O O O O Si O Si O O O O Si O Si O Si O O O O O O O O O O O O O O O Hf Hf O O O O O Hf Hf Hf Hf O O O O O O O Hf O Hf Hf O Hf O Hf Hf O O O O O Hf O O O O O O Hf O O O Hf O O Hf Hf O Hf O O Hf O Hf Hf O Hf O O O O O O Hf Hf O Ba O O Ba O Ba Ba Ba W O O O Ba O O O W O O", "tags": "11011111001111111000010010000111011000100000100000101010101000101110011111122212122121211121221121222221222111211212211212111112221221221112221111111111111111111111", "positions_angstrom": [[9.485, 2.69, 11.34], [1.424, 6.601, 19.515], [5.498, 1.942, 7.753], [5.734, 6.671, 10.917], [7.964, 2.055, 11.453], [3.455, 7.718, 10.045], [2.393, 6.68, 9.353], [10.036, 9.923, 16.522], [8.62, 5.064, 6.654], [3.021, 6.167, 7.96], [2.668, 3.346, 11.804], [6.88, 4.387, 11.154], [4.98, 8.094, 10.55], [6.796, 2.997, 12.048], [3.786, 1.731, 9.894], [6.115, 4.355, 14.42], [2.632, 4.369, 14.452], [2.45, 4.68, 5.751], [6.457, 4.384, 7.982], [3.416, 8.642, 6.215], [3.221, 0.674, 7.393], [8.172, 5.854, 9.251], [1.993, 8.897, 7.01], [6.089, 3.212, 6.931], [5.216, 3.426, 15.354], [8.752, 9.887, 7.276], [2.376, 6.126, 6.445], [6.188, 8.374, 7.766], [5.011, 3.895, 5.928], [0.968, 0.019, 13.052], [2.175, 4.996, 11.723], [4.029, 2.901, 10.984], [9.232, 0.253, 5.976], [8.234, 5.357, 10.799], [9.716, 2.214, 14.345], [0.744, 7.982, 7.537], [3.233, 3.182, 7.746], [9.786, 8.64, 7.448], [1.06, 7.581, 9.078], [7.53, 5.58, 7.77], [8.826, 3.444, 6.555], [0.48, 1.343, 7.594], [0.002, 1.269, 6.034], [3.533, 9.895, 5.184], [1.941, 5.356, 10.146], [3.462, 3.5, 6.147], [7.404, 2.807, 6.083], [4.726, 8.61, 7.148], [8.807, 0.345, 8.595], [3.287, 2.171, 5.24], [3.509, 5.907, 12.038], [3.953, 1.818, 8.295], [4.932, 8.902, 11.921], [2.821, 0.724, 5.787], [1.024, 5.595, 12.593], [9.991, 2.781, 5.627], [5.262, 2.373, 11.961], [9.069, 2.975, 8.097], [5.025, 5.386, 11.57], [6.768, 6.92, 7.347], [9.789, 1.638, 8.654], [0.836, 6.633, 6.607], [8.881, 0.122, 17.396], [7.237, 9.408, 7.102], [7.362, 10.092, 17.289], [10.27, 1.863, 10.188], [9.417, 4.234, 10.886], [3.229, 7.18, 5.534], [1.272, 0.677, 5.273], [8.349, 6.441, 11.957], [5.437, 5.053, 13.097], [5.945, 8.651, 9.354], [9.393, 5.304, 21.035], [9.559, 3.886, 18.757], [0.764, 1.492, 20.153], [10.148, 5.309, 24.767], [2.09, 5.315, 24.806], [7.658, 3.567, 22.998], [2.895, 5.31, 19.296], [0.942, 0.06, 24.386], [8.958, 1.716, 17.358], [10.185, 3.559, 22.809], [2.092, 8.808, 24.806], [6.958, 4.159, 20.451], [4.892, 5.321, 24.748], [9.996, 10.495, 20.716], [3.523, 8.814, 23.271], [10.231, 3.378, 20.637], [5.045, 7.288, 20.62], [3.414, 5.073, 17.314], [4.894, 1.82, 24.749], [3.774, 8.786, 21.183], [10.184, 7.061, 22.81], [4.933, 7.066, 22.789], [3.627, 1.826, 21.205], [5.997, 1.555, 20.12], [8.776, 5.317, 23.294], [4.06, 6.64, 15.495], [8.775, 1.817, 23.293], [0.943, 7.062, 24.388], [7.661, 7.069, 22.998], [6.183, 0.069, 24.381], [4.892, 8.818, 24.745], [2.511, 2.054, 19.318], [0.944, 3.56, 24.388], [2.404, 0.061, 22.988], [4.932, 3.564, 22.793], [1.657, 2.193, 17.549], [1.47, 6.941, 15.213], [4.019, 5.39, 21.042], [6.185, 3.568, 24.381], [8.869, 8.769, 21.184], [6.002, 9.158, 19.946], [7.332, 5.319, 24.811], [3.496, 0.306, 18.987], [2.407, 3.564, 22.991], [10.148, 8.817, 24.765], [7.55, 8.531, 18.835], [6.705, 4.777, 17.824], [2.094, 1.81, 24.806], [1.623, 3.877, 20.067], [6.185, 7.068, 24.378], [4.088, 3.426, 19.117], [0.925, 4.815, 16.564], [8.005, 5.301, 19.269], [5.49, 6.1, 16.946], [9.004, 1.834, 21.201], [3.524, 1.813, 23.274], [7.335, 1.82, 24.816], [7.657, 0.07, 22.999], [5.263, 3.297, 20.74], [7.332, 8.82, 24.812], [3.523, 5.316, 23.273], [4.704, 0.072, 20.575], [2.404, 7.064, 22.986], [8.775, 8.819, 23.292], [4.307, 6.846, 18.812], [9.151, 7.14, 18.954], [4.563, 4.302, 10.409], [4.931, 0.067, 22.792], [10.152, 1.811, 24.762], [10.183, 0.057, 22.807], [10.349, 7.286, 20.598], [10.476, 3.08, 17.012], [0.58, 1.788, 15.164], [9.729, 5.777, 14.219], [6.727, 5.659, 15.182], [6.883, 6.831, 20.028], [2.445, 8.134, 13.044], [9.148, 10.045, 18.924], [6.956, 7.967, 13.365], [2.958, 1.889, 14.343], [6.306, 2.201, 17.474], [2.486, 5.557, 15.722], [9.83, 8.552, 14.078], [7.173, 3.339, 13.588], [9.004, 0.75, 14.304], [1.794, 8.935, 17.906], [0.833, 9.052, 20.388], [6.642, 7.587, 17.346], [1.781, 9.687, 15.309], [0.14, 10.064, 14.572], [10.115, 2.703, 12.831], [9.258, 3.438, 15.294]]}, "structure_after_r2SCAN": {"cell_angstrom": [10.5, 10.5, 30.0], "elements": "Si O O O O O Si O O O O O Si Si O Si O O O Si O O O Si O Si Si Si O O Si Si O Si Si Si O O O Si Si O Si O O Si O O O O O Si O Si O O O O Si O Si O Si O O O O O O O O O O O O O O O Hf Hf O O O O O Hf Hf Hf Hf O O O O O O O Hf O Hf Hf O Hf O Hf Hf O O O O O Hf O O O O O O Hf O O O Hf O O Hf Hf O Hf O O Hf O Hf Hf O Hf O O O O O O Hf Hf O Ba O O Ba O Ba Ba Ba W O O O Ba O O O W O O", "tags": "11011111001111111000010010000111011000100000100000101010101000101110011111122212122121211121221121222221222111211212211212111112221221221112221111111111111111111111", "positions_angstrom": [[9.61, 2.649, 11.317], [2.185, 6.334, 19.491], [5.498, 1.942, 7.753], [5.846, 6.611, 10.859], [8.09, 1.989, 11.389], [3.516, 7.666, 10.054], [2.419, 6.656, 9.373], [10.756, 9.806, 16.488], [8.62, 5.064, 6.654], [3.021, 6.167, 7.96], [2.788, 3.29, 11.816], [6.985, 4.341, 11.146], [5.055, 8.022, 10.544], [6.926, 2.915, 11.996], [3.834, 1.688, 9.892], [6.528, 4.404, 14.366], [3.236, 4.368, 14.376], [2.45, 4.68, 5.751], [6.457, 4.384, 7.982], [3.416, 8.642, 6.215], [3.221, 0.674, 7.393], [8.219, 5.826, 9.239], [1.993, 8.897, 7.01], [6.089, 3.212, 6.931], [5.753, 3.711, 15.587], [8.752, 9.887, 7.276], [2.376, 6.126, 6.445], [6.188, 8.374, 7.766], [5.011, 3.895, 5.928], [1.341, 0.082, 12.92], [2.335, 4.929, 11.796], [4.123, 2.839, 10.992], [9.232, 0.253, 5.976], [8.36, 5.324, 10.785], [10.087, 2.176, 14.332], [0.744, 7.982, 7.537], [3.233, 3.182, 7.746], [9.786, 8.64, 7.448], [1.088, 7.559, 9.074], [7.53, 5.58, 7.77], [8.826, 3.444, 6.555], [0.48, 1.343, 7.594], [0.002, 1.269, 6.034], [3.533, 9.895, 5.184], [2.005, 5.371, 10.24], [3.462, 3.5, 6.147], [7.404, 2.807, 6.083], [4.726, 8.61, 7.148], [8.807, 0.345, 8.595], [3.287, 2.171, 5.24], [3.709, 5.803, 12.051], [3.953, 1.818, 8.295], [5.011, 8.807, 11.926], [2.821, 0.724, 5.787], [1.232, 5.493, 12.75], [9.991, 2.781, 5.627], [5.382, 2.312, 11.954], [9.069, 2.975, 8.097], [5.222, 5.297, 11.558], [6.768, 6.92, 7.347], [9.789, 1.638, 8.654], [0.836, 6.633, 6.607], [9.573, -0.058, 17.372], [7.237, 9.408, 7.102], [8.073, 9.883, 17.19], [10.368, 1.827, 10.15], [9.518, 4.181, 10.84], [3.229, 7.18, 5.534], [1.272, 0.677, 5.273], [8.504, 6.385, 11.95], [5.715, 5.094, 13.115], [5.974, 8.64, 9.351], [10.148, 5.043, 20.976], [10.342, 3.699, 18.715], [1.499, 1.226, 19.93], [10.977, 5.032, 24.684], [2.92, 5.038, 24.723], [8.488, 3.29, 22.915], [3.626, 5.047, 19.287], [1.772, -0.218, 24.304], [9.657, 1.534, 17.386], [11.014, 3.281, 22.726], [2.921, 8.531, 24.723], [7.682, 3.896, 20.338], [5.721, 5.044, 24.665], [10.774, 10.236, 20.621], [4.352, 8.536, 23.188], [11.014, 3.114, 20.566], [5.842, 7.009, 20.558], [3.773, 4.856, 17.287], [5.723, 1.543, 24.666], [4.562, 8.506, 21.093], [11.014, 6.784, 22.727], [5.763, 6.788, 22.706], [4.371, 1.55, 21.085], [6.736, 1.283, 20.006], [9.605, 5.039, 23.211], [4.681, 6.514, 15.613], [9.604, 1.539, 23.21], [1.772, 6.784, 24.305], [8.49, 6.791, 22.915], [7.013, -0.208, 24.298], [5.722, 8.541, 24.662], [3.252, 1.816, 19.151], [1.773, 3.283, 24.305], [3.234, -0.216, 22.905], [5.762, 3.287, 22.71], [2.392, 2.122, 17.368], [2.096, 6.981, 15.338], [4.809, 5.111, 20.999], [7.014, 3.29, 24.298], [9.679, 8.511, 21.119], [6.709, 8.881, 19.787], [8.162, 5.041, 24.728], [4.232, 0.076, 18.827], [3.236, 3.287, 22.908], [10.977, 8.54, 24.682], [8.276, 8.272, 18.706], [7.562, 4.578, 17.702], [2.924, 1.533, 24.723], [2.417, 3.583, 20.058], [7.014, 6.791, 24.295], [4.854, 3.191, 18.985], [1.368, 4.702, 16.327], [8.774, 5.061, 19.218], [6.174, 5.821, 16.926], [9.81, 1.571, 21.122], [4.353, 1.536, 23.191], [8.164, 1.543, 24.733], [8.486, -0.207, 22.916], [6.002, 3.021, 20.642], [8.162, 8.542, 24.729], [4.352, 5.038, 23.19], [5.428, -0.196, 20.441], [3.233, 6.786, 22.903], [9.604, 8.542, 23.209], [5.155, 6.442, 18.743], [9.918, 6.899, 18.846], [4.694, 4.218, 10.406], [5.761, -0.211, 22.709], [10.982, 1.533, 24.679], [11.012, -0.22, 22.724], [11.101, 7.043, 20.512], [11.112, 2.949, 16.918], [1.049, 1.838, 15.036], [10.079, 5.857, 14.552], [7.34, 5.653, 14.997], [7.691, 6.613, 19.986], [2.558, 8.078, 12.844], [9.814, 9.81, 18.877], [7.018, 7.787, 13.342], [3.524, 1.855, 14.637], [7.064, 2.051, 17.365], [3.052, 5.502, 15.694], [10.544, 8.508, 14.046], [7.328, 3.2, 13.543], [9.48, 0.663, 14.383], [2.471, 8.696, 17.678], [1.587, 8.8, 20.209], [7.372, 7.317, 17.229], [2.419, 9.84, 15.127], [0.69, 10.098, 14.497], [10.262, 2.638, 12.784], [9.595, 3.322, 15.346]]}, "run_times": ["melt and quench of 2 cells with the learned potential PET-MAD, 64 runs (164 atoms): 1,806 to 5,911 s each on 4 vCPUs (AMD EPYC, Intel Xeon).", "r²SCAN relaxation, 127 runs (164 atoms): 127 to 850 s each on 16 vCPUs (AMD EPYC, Intel Xeon).", "HSE06 single point, 4 runs (164 atoms): 457 to 719 s each on 16 vCPUs (AMD EPYC)."]}